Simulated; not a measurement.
{"formula": "ZrSeS", "space_group": "P3m1", "property": "Seebeck coefficient against doping and temperature", "of": {"carriers": "holes"}, "method": {"name": "Boltzmann equation at a constant relaxation time, on r²SCAN's bands with spin–orbit coupling and without rVV10", "program": "The DFT code and BoltzTraP2 26.3.1", "known_error": "In our tests on 18 doped crystals with gaps under 1 eV in r²SCAN, it missed 76 measured coefficients by 24 μV/K in the median, and nine in ten by under 100."}, "notes": ["BoltzTraP2 interpolated the bands from 418 k-points that symmetry leaves distinct, and misses further points near the edges by about 1 meV.", "Each mass is that of one parabolic band with as many holes and the same conductivity or Seebeck coefficient. Those are of the holes alone, and count the undoped crystal's own among them.", "The values without an axis are for grains of all orientations side by side.", "While one sign of carrier conducts, the coefficient depends on how the relaxation time changes with energy, and not on its length. The second set of values has scattering in proportion to the density of states, which in doped crystals missed measurements by more, nearly always falling short, and sometimes had the wrong sign.", "The highest power factor is sought among the dopings of 10¹⁷ to 10²¹ per cm³ that give the coefficient the carriers' own sign, and leave the Fermi level within 0.5 eV of the gap.", "Doping only moves the Fermi level in the static crystal's bands, which is crude at 10²¹ per cm³. Phonon drag and polarons are left out, and whether the crystal can be so doped or so heated isn't calculated."], "caution": "Some of these results are doubtful; see the notes after them.", "values": {"net_doping_per_cm3": [1e+18, 1e+19, 1e+20, 1e+21], "seebeck_coefficient_microvolt_per_K": {"300 K": [484, 295, 143, 41], "600 K": [607, 414, 229, 84], "900 K": [179, 450, 285, 122]}, "seebeck_coefficient_with_scattering_by_density_of_states_microvolt_per_K": {"300 K": [373, 188, 72, 20], "600 K": [509, 316, 149, 45], "900 K": [354, 381, 207, 71]}, "seebeck_coefficient_by_axis_microvolt_per_K": {"a": {"300 K": [467, 279, 134, 44], "600 K": [598, 407, 225, 89], "900 K": [99, 443, 286, 127]}, "c": {"300 K": [561, 363, 166, 35], "600 K": [631, 434, 237, 73], "900 K": [479, 471, 282, 107]}}, "conductivity_over_relaxation_time_1e18_per_ohm_m_s": {"300 K": [0.053, 0.51, 4.5, 36], "600 K": [0.044, 0.43, 4.1, 35], "900 K": [0.12, 0.41, 3.8, 34]}, "conductivity_over_relaxation_time_by_axis_1e18_per_ohm_m_s": {"a": {"300 K": [0.065, 0.62, 4.9, 38], "600 K": [0.048, 0.48, 4.5, 38], "900 K": [0.14, 0.45, 4.1, 37]}, "c": {"300 K": [0.028, 0.3, 3.7, 31], "600 K": [0.034, 0.34, 3.5, 29], "900 K": [0.075, 0.33, 3.2, 27]}}, "undoped_seebeck_coefficient_microvolt_per_K": {"600 K": 16, "900 K": -8}, "undoped_seebeck_coefficient_with_scattering_by_density_of_states_microvolt_per_K": {"600 K": 411, "900 K": 259}, "undoped_seebeck_coefficient_by_axis_microvolt_per_K": {"a": {"600 K": -86, "900 K": -96}, "c": {"600 K": 478, "900 K": 403}}, "undoped_conductivity_over_relaxation_time_1e18_per_ohm_m_s": {"600 K": 0.004, "900 K": 0.11}, "undoped_conductivity_over_relaxation_time_by_axis_1e18_per_ohm_m_s": {"a": {"600 K": 0.005, "900 K": 0.14}, "c": {"600 K": 0.0022, "900 K": 0.059}}, "undoped_carriers_of_each_sign_per_cm3": {"600 K": 4.9e+16, "900 K": 1.5e+18}, "fermi_level_below_the_valence_band_top_eV": {"300 K": [-0.07, -0.01, 0.07, 0.27], "600 K": [-0.22, -0.1, 0.03, 0.26], "900 K": [-0.34, -0.21, -0.03, 0.24]}, "conductivity_mass_in_electron_masses": {"300 K": [0.54, 0.55, 0.63, 0.79], "600 K": [0.65, 0.65, 0.68, 0.81], "900 K": [0.72, 0.72, 0.73, 0.83]}, "seebeck_mass_in_electron_masses": {"300 K": [0.93, 0.98, 1.2, 1.4], "600 K": [1.2, 1.2, 1.3, 1.5], "900 K": [1.4, 1.4, 1.4, 1.5]}, "highest_power_factor_over_relaxation_time_1e10_W_per_m_K2_s": {"300 K": 9.8, "600 K": 27, "900 K": 50}, "doping_at_that_power_factor_per_cm3": {"300 K": 2e+20, "600 K": 4e+20, "900 K": 9e+20}, "seebeck_coefficient_at_that_power_factor_microvolt_per_K": {"300 K": 105, "600 K": 134, "900 K": 128}, "gap_of_these_bands_eV": 0.82}, "structure": {"cell": {"a": 3.731, "c": 6.029}, "sites": [["Zr", "1a", 0, 0, 0], ["Se", "1b", "1/3", "2/3", 0.2686], ["S", "1c", "2/3", "1/3", 0.7697]], "relaxed_in": "r²SCAN+rVV10", "starting_structure": "a calculated one from the Materials Project"}, "ground_state": {"method": "r²SCAN+rVV10", "program": "dft", "energy_above_hull_meV_per_atom": 0, "magnetic_order": "none"}, "notes_on_the_results": {"notes": ["The undoped crystal's own electrons and holes change the coefficient by 10 μV/K or more up to 10¹⁹ per cm³ at 900 K, and the second set's often at heavier doping and lower temperature too. Those values hang on the gap, and on giving electrons and holes the same relaxation time. r²SCAN usually makes a gap too narrow. HSE06 gives these bands a gap of 1.19 eV.", "The bands have a gap of 0.82 eV, against a gap of 0.93 eV without spin–orbit coupling.", "Within 0.3 eV of their top, the valence bands have maxima at Γ (one valley) and at Γ (one valley, in one spin–orbit branch, 0.05 eV lower). Where the coupling parts the spins, a valley that is named for a point may lie beside it.", "The undoped values hang on the gap, and the coefficient above all on the assumption that electrons and holes have the same relaxation time. At 900 K the two sets disagree even in its sign, so the bands alone don't settle it. At 600 K they hold only for a perfect crystal, since a real one's defects can outnumber so few carriers. At 300 K the gap is too wide for the sums to give them.", "The remaining notes are on the crystal's structure and ground state.", "At its size, the gap in r²SCAN+rVV10 is typically 20 to 40% too narrow, by our tests, and can be under half the real one."]}, "run_times": {"this_property": ["r²SCAN single point, 2 runs (3 atoms): 6 s (144 k-points) and 7 s (600 k-points) on 4 vCPUs (AMD EPYC).", "r²SCAN single point with band energies, 3 runs (3 atoms, 375 k-points): from 5 s (bands at 26 k-points) to 8 s (bands at 207 k-points) on 4 vCPUs (AMD EPYC), summing to 18 s.", "r²SCAN+SOC single point with band energies, 3 runs (3 atoms, 288 k-points): from 9 s (bands at 72 k-points) to 41 s (bands at 194 k-points) on 4 vCPUs, summing to 66 s.", "BoltzTraP2, band interpolation and Boltzmann transport (3 atoms, 10 bands, 418 irreducible k-points): 9 s on 4 vCPUs (AMD EPYC).", "BoltzTraP2, band interpolation and search for valleys (3 atoms, 10 bands, 418 irreducible k-points): 8 s on 4 vCPUs (AMD EPYC).", "Together these used 7.6 vCPU-minutes."]}}